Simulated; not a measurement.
{"formula": "Ca3Au4Zn2In2", "space_group": "P-3m1", "property": "optical response and colour of a metal", "method": {"name": "r²SCAN", "program": "dft", "known_error": "In our tests on 21 metals, its reflectance near 633 nm missed the measured one by 4 percentage points in the median, but by 19 to 28 in copper, TiN and AuAl₂, and in an earlier test by 38 in VN."}, "notes": ["The spectrum is that of independent particles, without local fields or spin–orbit coupling. The free electrons' damping isn't calculated, but taken as 0.1 eV. The transitions between bands are smeared by 0.1 eV, and their lifetimes, which would smooth peaks and dips, are left out.", "A reflectance is a flat surface's at normal incidence, and the colour is that of its mirror reflection in daylight. They and ε are means over polarisations. The film is free-standing and has that mean ε, and the sunlight is AM1.5G. The sphere is far smaller than the wavelength, and a value for a range is a mean over photon energy. The dip is the lowest clear local minimum from 390 to 750 nm, and its place is only rough.", "r²SCAN puts the filled d bands of Au too high, so any transitions from them begin too low, in a true metal by some tenths of an eV.", "The lowest plasmon is taken as the first energy at which ε₁ rises through zero with an ε₂ under 2, or under 5 if that zero is sharp. The strongest peak of energy loss can lie far higher. Over 8 eV ε₁ often grazes zero, so the plasmon can be many eV wide, and another zero could have counted. Its energy hasn't been tested against measurement."], "values": {"unscreened_plasma_energy_of_free_electrons_eV": 5.07, "least_unscreened_plasma_energy_over_polarisations_eV": 4.06, "polarisation_of_plasmon_and_onset": "across c", "lowest_plasmon_eV": 8.89, "interband_onset_eV": null, "reflectance_percent": {"450 nm": 60, "550 nm": 57, "633 nm": 61, "650 nm": 62}, "permittivity_at_633_nm": {"ε1": -7.2, "ε2": 16}, "dip_in_reflectance": {"wavelength_nm": 480, "reflectance_percent": 54}, "interband_ε2": {"0.5 eV": 58, "0.75 eV": 50, "1 eV": 30, "1.25 eV": 14, "1.5 eV": 17, "2 eV": 15, "3 eV": 9.3, "5 eV": 5.0}, "plasmonic_quality_−ε1/ε2_at_633_nm": 0.45, "colour_CIELAB": {"L*": 81, "a*": 4, "b*": -1, "C*": 4}, "sunlight_absorbed_by_an_opaque_piece_percent": 34, "daylight_through_a_10_nm_film_percent": 28, "width_of_hyperbolic_range_eV": 0.0, "absorption_of_a_small_sphere_in_water_um2_per_um3": {"400 to 700 nm": 18, "700 to 1350 nm": 6.1}, "mean_interband_ε2_from_800_to_2500_nm": 32}, "structure": {"cell": {"a": 4.597, "c": 13.793}, "sites": [["Ca", "1a", 0, 0, 0], ["Ca", "2c", 0, 0, 0.265], ["Au", "2d", "1/3", "2/3", 0.1303], ["Au", "2d", "1/3", "2/3", 0.6344], ["Zn", "2d", "1/3", "2/3", 0.8525], ["In", "2d", "1/3", "2/3", 0.4306]], "relaxed_in": "r²SCAN", "starting_structure": "a calculated one from the Alexandria database"}, "ground_state": {"method": "r²SCAN", "program": "dft", "energy_above_hull_meV_per_atom": 67, "magnetic_order": "none"}, "notes_on_the_results": {"notes": ["The free electrons' plasma energy is 5.07 eV (5.5 across c and 4.1 along c). The plasmon is given for light polarised across c, where the crystal conducts best. That polarisation's ε₁ first rises through zero at 4.38 eV, but with an ε₂ of 3.6 that is too damped to count as a plasmon. With such a loss a zero counts only if its width is under a fifth of its energy, and this one's width is 1.46 eV. The lowest zero that is sharp, or has little loss, is the plasmon at 8.89 eV. By axis, the lowest plasmons are: none under 8 eV (a zero at 4.38 eV is too damped) across c and 7.28 eV (a zero at 1.66 eV is too damped) along c.", "Up to 8 eV, the mean ε₂ of the transitions between bands has local peaks of 20 at 1.7 eV and 4.9 at 5.2 eV. For light polarised across c, the ε₂ of the transitions between bands is already over 1 at 0.3 eV, the lowest energy that is looked at, so no onset is given. A clear window, in which it stays under 1 just above the plasmon, is looked for only where the plasmon lies under 5 eV.", "Between 0.5 and 5 eV, a small sphere of it in water absorbs with its most prominent peak at 3.92 eV, where its cross-section for each volume is 142 μm² per μm³ and ε is −3.4 + 2.2i for the polarisation that absorbs most. The sphere's plasmon needs ε₁ near −3.5 and a small ε₂.", "From 7.29 eV to 7.96 eV, ε₁ is negative for one polarisation and positive for another, and that is the widest of several such stretches. But to count as hyperbolic it has to be larger in size than ε₂ in both, and no such range is 0.05 eV wide. Within that stretch it comes nearest at 7.72 eV, where ε is −0.46 + 2.2i across c and 0.19 + 2.2i along c."]}, "run_times": {"this_property": ["r²SCAN single point with independent-particle optics (11 atoms, 288 k-points, 167 bands, k·p interpolation between the k-points): 3.5 min on 4 vCPUs (Intel Xeon)."]}}